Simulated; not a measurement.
{"formula": "CdI2", "space_group": "P-3m1", "property": "phonon spectrum", "method": {"name": "harmonic phonons by finite displacements in r²SCAN+rVV10", "program": "The DFT code for the forces and phonopy 4.13 for the interpolation, with our own scripts for the force constants and sums", "known_error": "In our tests of r²SCAN on insulators without moments, the highest optical frequency at Γ, without any longitudinal shift, was typically 1.3% from the measured one (91 crystals) and the entropy at 298 K 1.2% (62), with nine in ten within about 6 and 4%, but one soft polar mode was 30% too low."}, "notes": ["The force constants are from frozen waves at 4 distinct wavevectors, on a superlattice that is at least 8 Å across.", "The LO–TO splitting is from Born charges and ε∞ found by perturbation theory with r²SCAN.", "The sums over the modes are given whether or not the crystal survives to each temperature, and leave out anharmonicity and thermal expansion.", "An instability between the calculated wavevectors could be missed, as could a weak one to a uniform strain.", "The Debye temperature is that of a Debye spectrum with the same mean frequency, and can lie far from the usual one, which rests on the sound waves.", "The dispersion's lines are in the reciprocal axes of the conventional cell, and run from Γ up to the wave that doubles the primitive cell. A point with * is interpolated, which is least sure for the lowest branches, and can make a real mode imaginary. At ζ = 0 the longitudinal modes have their shift for that direction. On a superlattice under 10 Å across, a low mode with * can be off by half or more, as one was in our test of HfVGe. Here the interpolation may well make the lowest modes too soft.", "Wavevectors q are in the reciprocal axes of the conventional cell.", "The values leave out spin–orbit coupling.", "The remaining notes are on the crystal's structure and ground state.", "The gap of a halide in r²SCAN+rVV10 is typically 25 to 35% too narrow, by our tests.", "With spin–orbit coupling a gap in r²SCAN+rVV10 is usually too narrow, so it needn't be nearer the real one than the gap without."], "caution": "Some of these results are doubtful; see the notes after them.", "structure": {"cell": {"a": 4.247, "c": 20.691}, "sites": [["Cd", "1a", 0, 0, 0], ["Cd", "2d", "1/3", "2/3", 0.3331], ["I", "2c", 0, 0, 0.25], ["I", "2d", "1/3", "2/3", 0.5838], ["I", "2d", "1/3", "2/3", 0.9169]], "relaxed_in": "r²SCAN+rVV10", "starting_structure": "a calculated one from the Materials Project"}, "values": {"has_imaginary_modes": null, "highest_frequency_cm-1": 150, "optical_frequencies_at_gamma_cm-1": [14, 14, 14, 14, 28, 28, 52, 52, 54, 54, 56, 56, 86, 86, 86, 86, 87, 87, 108, 108, 112, 136, 150, 150], "frequencies_at_zone_boundary_cm-1": {"A": [8, 8, 8, 8, 16, 16, 17, 17, 32, 52, 52, 55, 55, 55, 55, 86, 86, 86, 86, 87, 87, 106, 111, 111, 150, 150, 150], "M": [40, 42, 42, 43, 43, 45, 53, 58, 58, 69, 69, 71, 76, 80, 81, 97, 98, 99, 108, 108, 109, 111, 111, 111, 133, 133, 136], "L": [40, 42, 42, 43, 44, 44, 55, 55, 60, 69, 70, 71, 77, 78, 82, 97, 98, 98, 108, 108, 109, 111, 112, 112, 132, 135, 135]}, "dispersion_cm-1": {"(ζ, 0, 0)": {"ζ = 0": [0, 0, 0, 14, 14, 14, 14, 28, 28, 52, 52, 54, 54, 56, 56, 86, 86, 86, 87, 87, 108, 108, 112, 131, 135, 150, 150], "ζ = 1/4*": [17, 23, 24, 28, 31, 32, 54, 56, 57, 57, 58, 59, 81, 86, 87, 91, 92, 93, 103, 103, 105, 115, 116, 119, 127, 130, 136], "ζ = 1/2": [40, 42, 42, 43, 43, 45, 53, 58, 58, 69, 69, 71, 76, 80, 81, 97, 98, 99, 108, 108, 109, 111, 111, 111, 133, 133, 136]}, "(ζ, ζ, 0)": {"ζ = 0": [0, 0, 0, 14, 14, 14, 14, 28, 28, 52, 52, 54, 54, 56, 56, 86, 86, 86, 87, 87, 108, 108, 112, 131, 135, 150, 150], "ζ = 1/3*": [23, 23, 23, 61, 62, 62, 63, 63, 65, 80, 80, 80, 82, 82, 82, 98, 98, 98, 102, 102, 102, 120, 120, 120, 120, 120, 120], "ζ = 1/2": [40, 42, 42, 43, 43, 45, 53, 58, 58, 69, 69, 71, 76, 80, 81, 97, 98, 99, 108, 108, 109, 111, 111, 111, 133, 133, 136]}, "(0, 0, ζ)": {"ζ = 0": [0, 0, 0, 14, 14, 14, 14, 28, 28, 52, 52, 54, 54, 56, 56, 86, 86, 86, 86, 87, 87, 108, 108, 112, 150, 150, 150], "ζ = 1/4*": [4, 4, 8, 11, 11, 16, 16, 22, 31, 52, 52, 54, 54, 56, 56, 86, 86, 86, 86, 87, 87, 107, 109, 112, 150, 150, 150], "ζ = 1/2": [8, 8, 8, 8, 16, 16, 17, 17, 32, 52, 52, 55, 55, 55, 55, 86, 86, 86, 86, 87, 87, 106, 111, 111, 150, 150, 150]}}, "density_of_states": {"bin_width_cm-1": 10, "percent_of_modes": [0, 2, 8, 6, 5, 9, 13, 9, 5, 6, 17, 8, 6, 6, 1, 0]}, "mean_frequency_cm-1": 80, "mean_frequency_by_element_cm-1": {"Cd": 83, "I": 78}, "debye_temperature_of_the_mean_frequency_K": 153, "widest_gap_cm-1": 0, "zero_point_energy_meV_per_atom": 14.8, "vibrational_free_energy_meV_per_atom": {"50 K": 12, "100 K": 2, "200 K": -34, "298 K": -83, "600 K": -276, "1000 K": -592}, "vibrational_entropy_J_per_K_mol_atoms": {"50 K": 12.7, "100 K": 26.2, "200 K": 42.4, "298 K": 52.1, "600 K": 69.4, "1000 K": 82.1}, "isochoric_heat_capacity_J_per_K_mol_atoms": {"50 K": 16.2, "100 K": 22.1, "200 K": 24.2, "298 K": 24.6, "600 K": 24.9, "1000 K": 24.9}, "isochoric_specific_heat_at_298_K_J_per_g_K": 0.201, "mean_on_site_force_constant_N_per_m": {"Cd": 55, "I": 53}, "rms_displacement_along_one_axis_at_298_K_Å": null, "rms_displacement_along_one_axis_at_0_K_Å": null, "rms_displacement_by_axis_at_298_K_Å": null}, "measured": ["Measured on CdI2 (CdI2 type, P-3m1): Debye temperature 123.7 K (298 K, from elastic constants, Hill average from single-crystal constants, Brillouin scattering).", "Measured on CdI2 (CdI2 type, P-3m1): Debye temperature 123.7 K (298 K, from elastic constants, Hill average of single-crystal elastic constants, Brillouin scattering).", "Measured on CdI2 (α, hexagonal): heat capacity 80 J/(mol K).", "Measured on CdI2 (CdI2 type, P-3m1): standard entropy 38.5 cal/(mol K) (298 K).", "Measured on CdI2 (hexagonal): standard entropy 161.1 J/(mol K) (298 K)."], "ground_state": {"method": "r²SCAN+rVV10", "program": "dft", "energy_above_hull_meV_per_atom": 0, "magnetic_order": "none"}, "notes_on_the_results": {"notes": ["No mode is imaginary at the wavevectors that were calculated. Between them the interpolation dips to 7i cm⁻¹ in a few modes, which is probably its own error. Calculated directly at q = (1/8, 0, 0), where it gave 7i, the lowest mode is 12 cm⁻¹.", "The optical frequencies at Γ are without the shift of the longitudinal modes, which takes none above the highest.", "The zone's boundary is listed only where a wave doubles the cell. The softest mode there has 69% of its kinetic energy on I and 31% on Cd, and moves the atoms mostly perpendicular to c.", "The spectrum has no gap wider than 6 cm⁻¹.", "The displacements are unsettled and may be far off, and the sums at 50 to 200 K are less sure than the rest, since they rest on the longest waves, which the interpolation makes too soft.", "A mode at Γ or on the zone's boundary is too soft, beside the calculation's noise, to be sure of its frequency or that it's real."]}, "run_times": {"this_property": ["r²SCAN+rVV10 single point, 2 runs (9 atoms): 13 s (96 k-points) and 19 s (64 k-points) on 4 vCPUs (AMD EPYC).", "r²SCAN+rVV10 single point, 44 runs: from 12 s (9 atoms, 96 k-points) to 2.2 min (72 atoms, 8 k-points) on 16 vCPUs (AMD EPYC), summing to 30 min.", "r²SCAN DFPT permittivity and Born charges with their ground state (9 atoms, 98 k-points, further k-points of its own for the field's response): 27 s on 16 vCPUs (AMD EPYC).", "phonopy, phonon spectrum and thermal properties from given force constants (9 atoms): 2 s on 4 vCPUs (Intel Xeon).", "phonopy, phonon density of states from given force constants (9 atoms): 2 s on 4 vCPUs (Intel Xeon).", "phonopy, phonon dispersion from given force constants (9 atoms): 1 s on 4 vCPUs (Intel Xeon).", "Together these used 8.2 vCPU-hours."]}}